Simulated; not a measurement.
{"formula": "MnFe6Ga6", "space_group": "Immm", "property": "plasma frequency and Fermi velocity", "method": {"name": "r²SCAN", "program": "The DFT code and BoltzTraP2 26.3.1", "known_error": "In our tests on 28 metals, its plasma frequencies missed the measured ones by 13% in the median and were mostly too high, most of all in the magnets Fe and FeSn, at 1.7 and 2.6 times the measured."}, "notes": ["BoltzTraP2 interpolated the bands from 1408 irreducible k-points. The sums over the Fermi surface are at 300 K, without spin–orbit coupling. The plasma frequency is Drude's, unscreened. All electrons are taken to have one mean free path λ, which isn't calculated. Correlations that make electrons heavier are left out.", "These are the figures of the magnetic order that is given, and can change much with that order.", "The remaining notes are on the crystal's structure and ground state.", "r²SCAN can give a metal moments that are too large, or that the real one lacks, and can choose the wrong order."], "values": {"plasma_frequency_eV": 3.51, "rms_fermi_velocity_1e5_m_per_s": 4.48, "resistivity_times_mean_free_path_1e-16_ohm_m2": 21.3, "lowest_plasma_frequency_eV": 2.86, "highest_plasma_frequency_eV": 4.4, "resistivity_times_mean_free_path_along_best_axis_1e-16_ohm_m2": 16.9, "resistivity_times_mean_free_path_along_worst_axis_1e-16_ohm_m2": 25.2, "spin_polarisation_of_current_percent": 78}, "structure": {"cell": {"a": 4.951, "b": 8.422, "c": 8.55}, "sites": [["Mn", "2a", 0, 0, 0], ["Fe", "4h", 0, 0.2536, 0.5], ["Fe", "8k", 0.25, 0.25, 0.25], ["Ga", "4g", 0, 0.3086, 0], ["Ga", "4i", 0, 0, 0.3364], ["Ga", "4j", 0.5, 0, 0.1699]], "relaxed_in": "r²SCAN", "starting_structure": "a calculated one from the Alexandria database"}, "ground_state": {"method": "r²SCAN", "program": "dft", "energy_above_hull_meV_per_atom": 0, "magnetic_order": "ferromagnetic"}, "notes_on_the_results": {"notes": ["The plasma frequency is 4.40 eV along b, 3.06 along a and 2.86 along c, with a root mean square of 3.51.", "The resistivity times λ is 16.9 × 10⁻¹⁶ Ω m² along b, 23.7 along a and 25.2 along c, with a harmonic mean of 21.3.", "The mean plasma frequency is 3.31 eV for the majority spin and 1.16 eV for the minority spin, which add in squares. In these sums the two spins have 0.24 and 0.09 states per eV and atom, with root-mean-square velocities of 4.94 and 2.85 × 10⁵ m/s. With one relaxation time, the current's spin polarisation is 78%, in favour of the majority spin."]}, "run_times": {"this_property": ["r²SCAN single point with band energies, 11 runs (13 atoms, 500 k-points, spin-polarised): from 25 s (bands at 89 k-points) to 45 s (bands at 352 k-points) on 16 vCPUs (AMD EPYC), summing to 6.8 min.", "BoltzTraP2, band interpolation and Boltzmann transport, 4 runs (13 atoms): from 11 s (15 bands, 89 irreducible k-points) to 20 s (16 bands, 1,408 irreducible k-points) on 4 vCPUs (Intel Xeon), summing to 58 s.", "Together these used 1.9 vCPU-hours."]}}